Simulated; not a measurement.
{"formula": "ThNF", "space_group": "R-3m", "property": "spin–orbit splittings at the band edges", "method": {"name": "r²SCAN with spin–orbit coupling", "program": "dft", "known_error": "In our tests on 11 semiconductors with no atom heavier than tellurium, r²SCAN's split-off energies were typically 5% under the measured ones (in Carrier and Wei, arXiv:cond-mat/0403409), while its gaps are usually too narrow, and its spin splittings have had only one test against measurement (Sakano et al., arXiv:1205.3005)."}, "notes": ["The bands, and so the gap, were made self-consistent with spin–orbit coupling, with no atom moved.", "The crystal has an inversion, which with time reversal keeps every level twofold, so no band's spins are split.", "Coordinates of k are in the reciprocal axes of the conventional cell.", "The remaining notes are on the crystal's structure and ground state.", "The gap in r²SCAN is typically 20 to 30% too narrow, by our tests."], "structure": {"cell": {"a": 4.008, "c": 20.323}, "sites": [["Th", "6c", 0, 0, 0.2387], ["N", "6c", 0, 0, 0.1223], ["F", "6c", 0, 0, 0.3681]], "relaxed_in": "r²SCAN", "starting_structure": "a calculated one from the Materials Project"}, "values": {"r²SCAN_gap_without_the_coupling_eV": 2.58, "r²SCAN_gap_with_the_coupling_eV": 2.56, "valence_top_at": "near k = (0.33, 0.33, 0.25)", "conduction_bottom_at": "near k = (0.33, 0.33, 0.25)", "valence_spin_splitting_meV": 0, "valence_spin_splitting_coefficient_α_eV_Å": 0, "conduction_spin_splitting_meV": 0, "conduction_spin_splitting_coefficient_α_eV_Å": 0}, "measured": ["Measured: band gap 3.0 eV (approximate experimental value)."], "ground_state": {"method": "r²SCAN", "program": "dft", "energy_above_hull_meV_per_atom": 0, "magnetic_order": "none"}, "notes_on_the_results": {"notes": ["Without the coupling, neither edge is a threefold level that lies clear of the other bands, so no split-off energy is given."]}, "run_times": {"this_property": ["r²SCAN+SOC single point with band energies (6 atoms, 108 k-points, with a search for the band edges over many further k-points): 7 s on 16 vCPUs (AMD EPYC)."]}}